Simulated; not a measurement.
{"formula": "YPd8P2", "space_group": "C2/m", "property": "Bader charges", "method": {"name": "r²SCAN, with Bader's analysis of the density", "program": "our DFT code", "known_error": "In our tests on over 100 crystals, our DFT code's and VASP's mean charges of an element differed by 0.01 e in the median, and by about 0.3 e at most, in perchlorates, where our DFT code's match a calculation with all the electrons."}, "notes": ["Sites are numbered by element in the order of the structure's list, and are given only where an element's atoms differ by 0.05 e or more.", "A Bader charge is not an oxidation state: in a salt it's usually smaller, and in an alloy it also counts how the atoms share the space.", "Our own script averages the atoms' charges, and gives any maximum of the density on a bond between two like atoms of a non-metal or metalloid to those atoms.", "Electrons between the atoms, as in an electride, count as an atom's unless the density has a maximum there."], "values": {"mean_charges_e": {"Y": 1.89, "Pd": -0.23, "P": -0.01}, "charges_of_unlike_sites_e": {"Pd1": -0.17, "Pd2": -0.33, "Pd3": -0.26, "Pd4": -0.17}, "mean_basin_volumes_Å3": {"Y": 15.0, "Pd": 16.6, "P": 13.3}}, "structure": {"cell": {"a": 11.799, "b": 4.042, "c": 9.2, "beta": 127.25}, "sites": [["Y", "2a", 0, 0, 0], ["Pd", "4i", 0.0263, 0, 0.3694], ["Pd", "4i", 0.2678, 0, 0.9069], ["Pd", "4i", 0.3199, 0, 0.6496], ["Pd", "4i", 0.3405, 0, 0.3558], ["P", "4i", 0.4413, 0, 0.2079]], "relaxed_in": "r²SCAN", "starting_structure": "a calculated one from the Open Quantum Materials Database"}, "ground_state": {"method": "r²SCAN", "program": "our DFT code", "energy_above_hull_meV_per_atom": 36, "magnetic_order": "none"}, "run_times": {"this_property": ["Our DFT code, r²SCAN single point with Bader charges (11 atoms, 540 k-points): 18 s on 16 vCPUs (AMD EPYC)."]}}